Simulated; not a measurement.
{"formula": "La2Pt3SnGe4", "space_group": "P-4m2", "property": "relaxed structure and formation energy", "method": {"name": "r²SCAN", "program": "our DFT code", "known_error": "On alloys and other crystals with few anions or none in our tests, it missed measured formation enthalpies by 0.05 eV per atom and volumes by 1.5% on average. Its competing phases and elements may have used any of our builds. Put on one zero, their energies agreed within 0.13 meV per atom in nine of ten, but about one magnetic run in fifty ended in another state."}, "notes": ["A learned potential took the relaxation's first steps, and DFT finished it. No distortion of lower symmetry was looked for, except any that an order of spins or orbitals brings, so the crystal may be unstable against one.", "The values with spin–orbit coupling rest on a further run, with no atom moved. All the others leave it out. In our tests on six compounds, our DFT code and VASP differed by 0.01 eV per atom on average in the coupling's effect on the formation energy.", "The hull is built from a list of measured and predicted phases of these elements, in the same method. Most of those were relaxed by a learned potential and then loosely by DFT, which in a few left the potential's cell as it was.", "In our tests the cohesive energies of 22 transition metals missed by 0.4 eV per atom on average, and a compound carries its elements' errors in proportion.", "The states at the Fermi level are averaged over about 0.1 eV.", "A label such as Pt1 counts that element's sites, in the structure's order.", "The formation energy is relative to double hcp La, fcc Pt, grey Sn and diamond Ge.", "Our list of phases has no other structure of this formula, so none was compared.", "r²SCAN puts grey tin, the reference for Sn, about 0.1 eV per atom too far below white tin, the metal (against the real difference in Mehl et al., arXiv:2010.07168). So a metal's formation energy can be about 0.1 eV too high for each Sn atom, as our fit to measured intermetallics also finds, with a wide scatter. That changes its energy above the hull only where elemental Sn is a competing phase."], "values": {"formation_energy_eV_per_atom": -0.882, "energy_above_hull_meV_per_atom": 52, "cohesive_energy_eV_per_atom": 5.25, "band_gap_eV": 0.0, "states_at_fermi_level_per_eV_per_atom": 0.29, "unenhanced_sommerfeld_coefficient_mJ_per_K2_per_mol_of_atoms": 0.68, "density_g_per_cm3": 10.33, "volume_Å3_per_atom": 20.45, "magnetic_order": "none", "formation_energy_with_spin_orbit_eV_per_atom": -0.867, "band_gap_with_spin_orbit_eV": 0.0, "states_at_fermi_level_with_spin_orbit_per_eV_per_atom": 0.29, "dimensions_of_bonding": 3, "is_polar": false, "nearest_neighbours_Å": {"Pt–Ge": 2.45, "Sn–Ge": 2.71, "La–Ge": 3.32}, "neighbours": {"La": "8 Ge (4 at 3.32 and 4 at 3.35 Å), 6 Pt (4 at 3.38 and 2 at 3.52 Å) and 2 Sn at 3.52 Å", "Pt1": "4 Ge at 2.71 Å, 4 Sn at 3.13 Å and 4 La at 3.52 Å", "Pt2": "5 Ge (1 at 2.45 and 4 at 2.52 Å) and 4 La at 3.38 Å", "Sn": "4 Ge at 2.71 Å, 4 Pt at 3.13 Å and 4 La at 3.52 Å", "Ge1 and Ge2": "4 Pt at 2.52 Å, 4 Ge at 3.13 Å and 4 La at 3.32 Å", "Ge3": "3 Pt (1 at 2.45 and 2 at 2.71 Å), 2 Sn at 2.71 Å and 4 La at 3.35 Å"}, "shortest_distances_of_other_pairs_Å": {"Pt–Pt": 3.95}, "lowest_mixture_of_other_formulas": [{"formula": "LaPtGe2", "space_group": "Cmcm", "share_of_atoms": 0.6, "formation_energy_eV_per_atom": -1.011, "structure_is_by_analogy": true}, {"formula": "LaPt2Ge2", "space_group": "P2_1/c", "share_of_atoms": 0.25, "formation_energy_eV_per_atom": -1.045, "structure_is_from": "the Materials Project"}, {"formula": "PtSn2", "space_group": "Fm-3m", "share_of_atoms": 0.15, "formation_energy_eV_per_atom": -0.438, "structure_is_from": "the Materials Project"}], "energy_above_that_mixture_meV_per_atom": 52}, "structure": {"cell": {"a": 4.431, "c": 10.414}, "sites": [["La", "2g", 0, 0.5, 0.2629], ["Pt", "1a", 0, 0, 0], ["Pt", "2g", 0, 0.5, 0.6156], ["Sn", "1b", 0.5, 0.5, 0], ["Ge", "1c", 0.5, 0.5, 0.5], ["Ge", "1d", 0, 0, 0.5], ["Ge", "2g", 0, 0.5, 0.8507]], "relaxed_in": "r²SCAN", "before_relaxation": {"source": "a calculated one from the Alexandria database", "space_group": "P-4m2", "cell": {"a": 4.447, "c": 10.539}, "sites": [["La", "2g", 0, 0.5, 0.2625], ["Pt", "1a", 0, 0, 0], ["Pt", "2g", 0, 0.5, 0.6173], ["Sn", "1b", 0.5, 0.5, 0], ["Ge", "1c", 0.5, 0.5, 0.5], ["Ge", "1d", 0, 0, 0.5], ["Ge", "2g", 0, 0.5, 0.8501]]}}, "notes_on_the_results": {"notes": ["No lower state came from starting with parallel spins."]}, "run_times": {"relaxation_and_ground_state": ["The learned potential PET-MAD, first guess at the structure, which DFT may not use (10 atoms): 16 s on 4 vCPUs (AMD EPYC).", "Our DFT code, r²SCAN single point, 5 runs (10 atoms): from 19 s (192 k-points, light settings) to 33 s (192 k-points, spin-polarised, light settings) on 4 vCPUs (AMD EPYC), summing to 2.1 min.", "Our DFT code, r²SCAN relaxation, 2 runs (10 atoms): 14 s (196 k-points, 5 steps) and 21 s (432 k-points, 4 steps) on 16 vCPUs (AMD EPYC).", "Our DFT code, r²SCAN single point with band energies (10 atoms, 256 k-points, bands at 121 k-points): 15 s on 16 vCPUs (AMD EPYC).", "Our DFT code, r²SCAN single point with density of states (10 atoms, 147 k-points, 1,176-point k-mesh for the density of states): 11 s on 16 vCPUs (AMD EPYC).", "Our DFT code, r²SCAN+SOC single point with density of states (10 atoms, 147 k-points, 1,176-point k-mesh for the density of states): 39 s on 16 vCPUs (AMD EPYC).", "Together these used 36 vCPU-minutes."]}}